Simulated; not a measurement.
{"material": "GaN with In on 8.33% of the cation sites, as a (0001) film at -2% biaxial strain", "wanted": "its permittivity, stiffness and piezoelectric constants", "series": ["GaN with 4 X on cation sites, in a cell of 48 formula units, as a film at -2% strain: the element X changes", "GaN with 4 In on cation sites, in a cell of 48 formula units, as a film: the strain changes", "GaN with n In on cation sites, in a cell of 48 formula units, as a film at -2% strain: the number n changes"], "method": "Plane-wave PAW DFT in our DFT code, at 0 K, in a neutral periodic cell of 48 formula units, Ga44In4N48, with a smooth cutoff centred at 570 eV (510 in HSE06). Structures were searched with the learned potential PET-MAD, and relaxed on the forces of r²SCAN+rVV10. The cations are in one fixed quasi-random arrangement. The film is a bulk cell with no surfaces, whose plane is held at this strain from the same composition's stress-free wurtzite phase (positive is tensile). Its height is free. Values in r²SCAN, PBEsol and LDA are each relaxed again in that functional, on its own lattice. Gaps are between the last filled and the first empty level on four k-points that include Γ, after a search for lower electronic states, and HSE06's are on the r²SCAN+rVV10 structures. Optical permittivities and Born charges are by perturbation theory, on k-points that our DFT code refines. The ions' harmonic response, the stiffness and the Berry phases are by finite differences on a shifted 2×2×2 k-mesh.", "definitions": "Permittivities are relative and at fixed strain, stiffnesses are at fixed field, and piezoelectric constants are the proper ones. All are those of one domain, with no part from moving walls, hopping defects or a change of phase. Axis 3 is c, from a cation to the anion that it bonds along c, and the tensors are averaged about it. d33f = e33/C33 and e31f = e31 − e33·C13/C33 are a clamped film's, kt² = e33²/(e33² + ε₀·ε33·C33), and the sound speed is the longitudinal one at open circuit. Stiffnesses are the slopes of the stress in the strained state, and C13 is that of σ3. The effective polar frequency is that at which one vibration with all the Born charges' strength would give the ions' part of the permittivity. The shifts are means along axis 3, for a field or a strain along it, and linearity is tested only there. Coordinations are Hoppe's effective ones.", "known_errors": ["Mean errors of r²SCAN+rVV10 against measurements at room temperature, with marks that were set beforehand: undoped wurtzites' stiffness, 5% on 15 values (mark 10%); undoped wurtzites' piezoelectric constants, 17% on 6 values (mark 20%); undoped wurtzites' static permittivity, 8% on 5 values (mark 15%); d33 in wurtzite alloys other than AlScN, 57% on 4 values (mark 30%), which misses; their gain in d33, 37% on 6 changes with doping (mark 50%); wurtzites' optical permittivity, 12% on 11 values (mark 10%) and 37% on 5 changes with doping (mark 50%), which misses.", "For GaN alone, the sizes were off by these amounts: static permittivity +0 to +1% (2 values); stiffness −2 to +5% (5 values); optical permittivity +1% (1 value).", "Most alloys' measured values are films' or resonators', and laboratories differ by up to about half, so that error may not all be the method's. Strained films, GaN's piezoelectric constants and hosts other than AlN, GaN and ZnO weren't checked against measurements.", "Against denser k-meshes, in three alloys, the semilocal permittivities, stiffnesses and e33 moved by 0.2% at most, and the shears' e by under 2%.", "In 8 polar cells VASP, along our DFT code's patterns of shifts, differed on average by 12.6% in the ions' part of ε33, 1.2% in e33 and 0.3% in C33.", "In 12 nitride alloys, the standard deviation between two or three quasi-random arrangements was 0 to 8% in e33, 1 to 12% in d33f and 0 to 5% in ε33."], "phases": {"wurtzite": {"static_permittivity_33": {"r²SCAN+rVV10": 10.61, "r²SCAN": 10.72, "PBEsol": 11.28, "LDA": 10.78}, "static_permittivity_11": {"r²SCAN+rVV10": 9.31, "r²SCAN": 9.36, "PBEsol": 9.9, "LDA": 9.51}, "optical_permittivity_33": {"r²SCAN+rVV10": 5.73, "r²SCAN": 5.72, "PBEsol": 6.24, "LDA": 6.03}, "optical_permittivity_11": {"r²SCAN+rVV10": 5.39, "r²SCAN": 5.38, "PBEsol": 5.88, "LDA": 5.67}, "e33_C_per_m2": {"r²SCAN+rVV10": 0.63, "r²SCAN": 0.56, "PBEsol": 0.58, "LDA": 0.65}, "e31_C_per_m2": {"r²SCAN+rVV10": -0.65, "r²SCAN": -0.63, "PBEsol": -0.64, "LDA": -0.68}, "e15_C_per_m2": {"r²SCAN+rVV10": -0.44, "r²SCAN": -0.41, "PBEsol": -0.41, "LDA": -0.44}, "d33f_pm_per_V": {"r²SCAN+rVV10": 1.47, "r²SCAN": 1.34, "PBEsol": 1.44, "LDA": 1.5}, "e31f_C_per_m2": {"r²SCAN+rVV10": -0.82, "r²SCAN": -0.77, "PBEsol": -0.79, "LDA": -0.85}, "thickness_coupling_kt2_percent": {"r²SCAN+rVV10": 1.0, "r²SCAN": 0.8, "PBEsol": 0.8, "LDA": 1.0}, "C33_GPa": {"r²SCAN+rVV10": 426, "r²SCAN": 420, "PBEsol": 403, "LDA": 432}, "C11_GPa": {"r²SCAN+rVV10": 380, "r²SCAN": 377, "PBEsol": 359, "LDA": 381}, "C12_GPa": {"r²SCAN+rVV10": 164, "r²SCAN": 160, "PBEsol": 154, "LDA": 166}, "C13_GPa": {"r²SCAN+rVV10": 109, "r²SCAN": 105, "PBEsol": 103, "LDA": 112}, "C44_GPa": {"r²SCAN+rVV10": 87, "r²SCAN": 88, "PBEsol": 83, "LDA": 87}, "sound_speed_along_c_km_per_s": {"r²SCAN+rVV10": 8.17, "r²SCAN": 8.13, "PBEsol": 7.96, "LDA": 8.14}, "gap_eV": {"r²SCAN+rVV10": 2.1, "r²SCAN": 2.1, "PBEsol": 1.64, "LDA": 1.85, "HSE06": 3.0}, "lattice_constants_A": {"r²SCAN+rVV10": [3.143, 5.272], "r²SCAN": [3.15, 5.281], "PBEsol": [3.148, 5.283], "LDA": [3.118, 5.238]}, "what_explains_them_in_r²SCAN+rVV10": {"c_over_a": 1.678, "mean_u": 0.3715, "least_and_most_buckling_of_a_column_A": [0.6, 0.72], "volume_per_cation_site_A3": 22.54, "density_g_per_cm3": 6.444, "by_element": {"Ga": {"coordination": 4.0, "bond_A": 1.929, "bader_charge_e": 1.67, "born_charge_11_33_e": [2.62, 2.78], "shift_against_N_pm_per_MV_per_cm": 0.21, "shift_against_N_pm_per_percent_of_strain": 0.71}, "In": {"coordination": 4.0, "bond_A": 2.094, "bader_charge_e": 1.58, "born_charge_11_33_e": [2.73, 2.88], "shift_against_N_pm_per_MV_per_cm": 0.27, "shift_against_N_pm_per_percent_of_strain": 1.57}, "N": {"coordination": 3.9, "bond_A": 1.937, "bader_charge_e": -1.66, "born_charge_11_33_e": [-2.63, -2.79]}}, "mean_stress_in_the_plane_GPa": -9.3, "effective_polar_frequency_11_33_per_cm": [573, 545], "ions'_part_of_the_permittivity_33": {"linear": 4.88, "between fields of ±1 MV/cm": 4.88}, "with_the_ions_clamped": {"e33_C_per_m2": -0.93, "C33_GPa": 486}, "ions'_part_of_e33_C_per_m2": {"linear": 1.55, "between strains of ±0.5%": 1.55}}}}, "changes": {"from": "GaN with In on 8.33% of the cation sites, as a (0001) film at 0% biaxial strain", "the wurtzite phase's static permittivity along c": {"r²SCAN+rVV10": -0.26, "r²SCAN": -0.25, "PBEsol": -0.29, "LDA": -0.27, "methods_agree_on_the_sign": "yes"}, "the wurtzite phase's e33, in C/m²": {"r²SCAN+rVV10": -0.22, "r²SCAN": -0.22, "PBEsol": -0.21, "LDA": -0.21, "methods_agree_on_the_sign": "yes"}, "the wurtzite phase's d33 with its plane clamped, in pm/V": {"r²SCAN+rVV10": -0.74, "r²SCAN": -0.72, "PBEsol": -0.75, "LDA": -0.71, "methods_agree_on_the_sign": "yes"}, "the wurtzite phase's thickness coupling kt², in %": {"r²SCAN+rVV10": -0.9, "r²SCAN": -0.8, "PBEsol": -0.9, "LDA": -0.9, "methods_agree_on_the_sign": "yes"}, "the wurtzite phase's C33, in GPa": {"r²SCAN+rVV10": 44, "r²SCAN": 43, "PBEsol": 41, "LDA": 44, "methods_agree_on_the_sign": "yes"}}, "r²SCAN+rVV10_structure_of_the_wurtzite_phase": {"cell_A": [[9.428, 0.0, 0.0], [0.0, 10.886, 0.0], [0.0, 0.0, 10.544]], "fractional_positions": {"Ga": "0.9992 0.0013 0.9998; 0.1655 0.2501 0.9995; 0.0011 0.1668 0.2498; 0.1632 0.4163 0.2470; 0.9964 0.9999 0.4993; 0.1627 0.2510 0.4996; 0.0000 0.1670 0.7490; 0.1622 0.4166 0.7537; 0.9986 0.5004 0.9997; 0.1649 0.7498 0.0003; 0.0016 0.6667 0.2496; 0.1637 0.9161 0.2462; 0.9960 0.4992 0.4998; 0.1622 0.7513 0.4990; 0.0007 0.6658 0.7492; 0.1628 0.9160 0.7539; 0.3326 0.0000 0.0001; 0.5006 0.2470 0.0040; 0.3308 0.1686 0.2473; 0.5017 0.4124 0.2471; 0.5040 0.2475 0.4958; 0.3315 0.1651 0.7529; 0.3310 0.5014 0.0049; 0.4989 0.7509 0.9968; 0.3308 0.6709 0.2476; 0.5000 0.9192 0.2462; 0.5020 0.7523 0.5040; 0.3298 0.6714 0.7533; 0.5018 0.9168 0.7538; 0.6679 0.0003 0.9996; 0.8335 0.2494 0.9992; 0.6685 0.1650 0.2495; 0.8357 0.4127 0.2497; 0.6711 0.9985 0.4991; 0.8336 0.2490 0.4992; 0.6682 0.1626 0.7487; 0.8367 0.4157 0.7501; 0.6694 0.4992 0.0010; 0.8358 0.7515 0.9966; 0.8363 0.9193 0.2489; 0.6730 0.4982 0.5013; 0.8358 0.7509 0.5035; 0.6694 0.6690 0.7498; 0.8351 0.9176 0.7500", "In": "0.3327 0.0001 0.5009; 0.5011 0.4140 0.7550; 0.3323 0.5013 0.4967; 0.6670 0.6680 0.2522", "N": "0.0005 0.0029 0.1839; 0.1651 0.2509 0.1834; 0.9990 0.1650 0.4355; 0.1516 0.4119 0.4294; 0.0003 0.0012 0.6851; 0.1671 0.2507 0.6861; 0.9999 0.1670 0.9341; 0.1657 0.4169 0.9387; 0.9980 0.5009 0.1842; 0.1648 0.7499 0.1839; 0.9982 0.6647 0.4356; 0.1524 0.9126 0.4292; 0.9999 0.4997 0.6851; 0.1645 0.7523 0.6849; 0.0005 0.6658 0.9338; 0.1650 0.9164 0.9384; 0.3311 0.0015 0.1866; 0.5006 0.2455 0.1872; 0.3317 0.1802 0.4300; 0.5149 0.4117 0.4317; 0.3315 0.9974 0.7009; 0.4996 0.2354 0.6795; 0.3331 0.1675 0.9378; 0.4990 0.4159 0.9538; 0.3331 0.5009 0.1913; 0.4888 0.7568 0.1784; 0.3337 0.6829 0.4309; 0.5137 0.9124 0.4297; 0.3206 0.5070 0.6952; 0.4992 0.7505 0.6894; 0.3318 0.6671 0.9375; 0.5009 0.9181 0.9375; 0.6684 0.9997 0.1841; 0.8347 0.2475 0.1846; 0.6698 0.1635 0.4344; 0.8343 0.4141 0.4344; 0.6679 0.9970 0.6849; 0.8328 0.2494 0.6850; 0.6666 0.1667 0.9346; 0.8340 0.4155 0.9347; 0.6695 0.4882 0.1827; 0.8462 0.7571 0.1797; 0.6681 0.6661 0.4515; 0.8341 0.9147 0.4345; 0.6792 0.5051 0.6840; 0.8363 0.7520 0.6881; 0.6673 0.6665 0.9366; 0.8338 0.9181 0.9343"}}, "run_times": ["one phase's search with PET-MAD, and its r²SCAN+rVV10 relaxations in our DFT code (96 atoms): 169 s on 4 vCPUs (AMD EPYC).", "one phase's search with PET-MAD, and its r²SCAN+rVV10 relaxations in our DFT code (96 atoms): 137 s on 8 vCPUs (AMD EPYC).", "one phase's r²SCAN+rVV10 relaxations in our DFT code as a clamped film, with starts and steps from PET-MAD (96 atoms): 95 s on 8 vCPUs (Intel Xeon).", "r²SCAN+rVV10 relaxations and responses to fields and strains, for 1 phase, in our DFT code (96 atoms): 3,955 s on 16 vCPUs (AMD EPYC).", "the phases relaxed again in r²SCAN, in our DFT code, with steps from PET-MAD (96 atoms): 130 s on 8 vCPUs (Intel Xeon).", "r²SCAN relaxations and responses to fields and strains, for 1 phase, in our DFT code (96 atoms): 4,629 s on 16 vCPUs (Intel Xeon).", "the phases relaxed again in PBEsol, in our DFT code, with steps from PET-MAD (96 atoms): 121 s on 8 vCPUs (Intel Xeon).", "PBEsol relaxations and responses to fields and strains, for 1 phase, in our DFT code (96 atoms): 2,151 s on 16 vCPUs (AMD EPYC).", "the phases relaxed again in LDA, in our DFT code, with steps from PET-MAD (96 atoms): 67 s on 8 vCPUs (Intel Xeon).", "LDA relaxations and responses to fields and strains, for 1 phase, in our DFT code (96 atoms): 5,886 s on 16 vCPUs (Intel Xeon).", "HSE06 single points in our DFT code, with a search for lower electronic states (96 atoms): 386 s on 16 vCPUs (Intel Xeon)."]}